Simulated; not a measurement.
{"formula": "IrSi", "space_group": "Pnma", "property": "an error bar on a formation energy", "method": {"name": "BEEF-vdW's ensemble, starting from the crystal as relaxed in r²SCAN", "program": "VASP 6.6.1", "settings": {"compare": "elements"}, "run_in": "BEEF-vdW", "as_run": ["Energies in BEEF-vdW, by VASP. Each spread is one standard deviation over its ensemble of functionals, with the structures and densities held.", "The crystal was relaxed again in BEEF-vdW, without spin, as its ground state had no moments, and its volume grew by 2.0%."], "by_quantity": ["formation energy: BEEF-vdW, with its ensemble's spread"], "in_general": "The crystal, its elements and competing phases are relaxed in BEEF-vdW, which has an ensemble of variants (Wellendorff et al., 2012). All variants are GGAs with the same dispersion, so their spread misses shared errors. Of our 124 nonmagnetic compounds, 65% had a measured enthalpy within one spread. BEEF-vdW's formation enthalpies averaged 0.18 eV per atom too shallow for insulators, 0.12 for carbides, nitrides and borides, and about right for intermetallics. VASP gives the energies, their parts, forces and stresses, and ASE makes the ensemble's members from the parts. Our own scripts step the structures to their minima, take differences between phases, and work out the members' spread and shares."}, "notes": ["Energies in BEEF-vdW, by VASP. Each spread is one standard deviation over its ensemble of functionals, with the structures and densities held.", "It wasn't set against any competing phase."], "values": {"formation_energy_in_BEEF-vdW_in_eV_per_atom": -0.658, "spread_of_the_formation_energy_over_BEEF-vdW's_ensemble_in_eV_per_atom": 0.12}, "structure": {"cell": {"a": 5.542, "b": 3.25, "c": 6.272}, "sites": [["Ir", "4c", 0.0012, 0.25, 0.2053], ["Si", "4c", 0.1813, 0.25, 0.563]], "relaxed_in": "r²SCAN", "starting_structure": "a measured one from the Crystallography Open Database"}, "notes_on_the_results": {"notes": ["The crystal was relaxed again in BEEF-vdW, without spin, as its ground state had no moments, and its volume grew by 2.0%.", "Formation energy: −0.658 eV per atom, with a spread of 0.120, from fcc Ir (space group Fm-3m) and Si (space group Fd-3m)."], "on_the_method": {"uncertainty_of_the_calculation": {"formation energy": "0.12 eV per atom"}}}, "run_times": {"this_calculation": ["VASP, BEEF-vdW single point, 2 runs (8 atoms): 16 s (54 k-points, light settings) and 78 s (400 k-points) on 16 vCPUs.", "The learned potential PET-OMat, finite-difference Hessian to precondition DFT's relaxation (8 atoms): 11 s on 4 vCPUs (AMD EPYC).", "VASP, BEEF-vdW relaxation (8 atoms, 168 k-points, 4 steps): 2.4 min on 16 vCPUs (AMD EPYC).", "VASP, BEEF-vdW single point with its error ensemble, 3 runs: from 21 s (1 atom, 19×19×19 k-mesh) to 49 s (8 atoms, 400 k-points) on 16 vCPUs, summing to 95 s.", "Together these used 90 vCPU-minutes."]}}